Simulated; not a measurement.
{"formula": "YAl3N4", "space_group": "Cm", "property": "a dopant's or impurity's charge states, levels and formation energy", "of": {"defect": "interstitial W"}, "series": ["Guests between the atoms in YAl3N4 (Cm)", "W between the atoms in different crystals"], "results": {"r²SCAN": {"method": {"name": "r²SCAN supercell at one k-point, searched from several starting structures in PBEsol, corrected for its size, and set against HSE06's band edges", "program": "VASP 6.6.1 for the supercells and the alignment of the band edges, and our DFT code for the host's permittivities, gap in HSE06 and competing phases, with our own scripts for the search, the relaxations and the size correction", "known_error": "As it's run here, against 10 measured levels of interstitials (all in Si or Ge), this method was 0.08 eV off on average, or 7% of the gap (18% at worst), where guessing mid-gap is 27% off. Any that it didn't find in the gap (2) count as at its edge. That passed our mark. As it's run here, against 33 measured levels of 4d and 5d metals on a site (21 in Si or Ge), this method was 0.18 eV off on average, or 14% of the gap (35% at worst), and mostly too high, where guessing mid-gap is 26% off. Any that it didn't find in the gap (5) count as at its edge. That passed our mark. The tests of the method as it's run here weren't blind: the calculation, and our rules for which values count, were refined after results on those cases had been seen, though nothing was fitted to them. Formation energies were checked only for 8 interstitial 3d metals in Si, and were 0.43 eV (16%) from measured ones on average, and mostly too low.", "formation_energies": "They are VASP's, and aren't shifted to our DFT code's, since no repeat in that code gave one. Only one of the host's elements is set by our DFT code's formation energy of the host. VASP's PAW files here are lighter, and on 247 binary compounds such files' formation energies differed from our DFT code's by 2% on average, but by up to 0.6 eV an ion in oxides."}, "values": {"stable_charges": null, "transition_levels": null, "formation_energy_with_fermi_level_at_valence_band_top_eV": null, "formation_energy_with_fermi_level_in_mid_gap_eV": null}}, "HSE06": {"method": {"name": "HSE06 supercell at one k-point, with the atoms relaxed from where r²SCAN left them after a search in PBEsol, and also from where the other hybrid did, and corrected for its size", "program": "Our DFT code, after the semilocal runs in VASP 6.6.1, with our own scripts for the search, the relaxations and the size correction", "known_error": "As it's run here, against 9 measured levels of interstitials (all in Si or Ge), this method was 0.13 eV off on average, or 12% of the gap (28% at worst), where guessing mid-gap is 26% off. Any that it didn't find in the gap (2) count as at its edge. That missed our pass mark, since it lacked over a fifth of the levels. It gave no value for 1 more. As it's run here, against 33 measured levels of 4d and 5d metals on a site (21 in Si or Ge), this method was 0.12 eV off on average, or 10% of the gap (32% at worst), and mostly too high, where guessing mid-gap is 26% off. Any that it didn't find in the gap (6) count as at its edge. That passed our mark. The tests of the method as it's run here weren't blind: the calculation, and our rules for which values count, were refined after results on those cases had been seen, though nothing was fitted to them."}, "values": {"stable_charges": null, "transition_levels": null}}, "DD-RSH-CAM": {"method": {"name": "DD-RSH-CAM supercell at one k-point, with the atoms relaxed from where r²SCAN left them after a search in PBEsol, and corrected for its size", "program": "Our DFT code, after the semilocal runs in VASP 6.6.1, with our own scripts for the search, the relaxations and the size correction", "known_error": "As it's run here, against 9 measured levels of interstitials (all in Si or Ge), this method was 0.23 eV off on average, or 20% of the gap (54% at worst), and mostly too high, where guessing mid-gap is 26% off. Any that it didn't find in the gap (2) count as at its edge. That missed our pass mark, since it lacked over a fifth of the levels. It gave no value for 1 more. As it's run here, against 31 measured levels of 4d and 5d metals on a site (21 in Si or Ge), this method was 0.17 eV off on average, or 13% of the gap (32% at worst), and mostly too high, where guessing mid-gap is 25% off. Any that it didn't find in the gap (6) count as at its edge. That passed our mark. It gave no value for 2 more. The tests of the method as it's run here weren't blind: the calculation, and our rules for which values count, were refined after results on those cases had been seen, though nothing was fitted to them."}, "values": {"stable_charges": null, "transition_levels": null}}}, "explaining_quantities": {"about": "These are for the first supercell, and the charges that came out stable, except those whose energy is only an estimate. Each functional relaxes from the last one's structure, and stops once it's predicted to gain under 8 meV more (16 in r²SCAN, after its first step), so distances may be a few hundredths of an Å off its own minimum, or still the last one's. One k-point can split bonds that should be equal, by as much as 6% for a soft centre in a narrow gap, and so a splitting of that size doesn't show a real distortion. A guest's move off its site may be false too. Orbitals are Kohn–Sham ones at the supercell's one k-point, which misses the band edges, and count from that functional's own valence-band top with no correction for the cell's charge, so they aren't transition levels. The nearest atoms needn't all be bonded.", "host_band_edges_on_r²SCAN's_structure_with_the_mean_potentials_aligned": {"r²SCAN": {"valence_band_top_eV": 0.0, "conduction_band_bottom_eV": 2.99}, "HSE06": {"valence_band_top_eV": -0.67, "conduction_band_bottom_eV": 3.04}}, "r²SCAN": {"moments_and_shares": "within VASP's atomic spheres", "by_charge": {"+6": {"is_settled": false, "nearest_atoms_Å": {"N": [1.84, 1.95, 1.97, 2.14]}, "largest_move_of_a_host_atom_Å": 1.97, "the_cell's_moment_μB": 0, "highest_filled_orbital": {"eV": 0.21, "percent_on_the_guest": 3}, "lowest_empty_orbital": {"eV": 2.06, "percent_on_the_guest": 63}}, "+5": {"is_settled": false, "nearest_atoms_Å": {"N": [1.87, 1.9, 1.97, 2.07]}, "the_cell's_moment_μB": 1, "moment_on_the_guest_μB": 0.61, "highest_filled_orbital": {"eV": 1.26, "percent_on_the_guest": 59}, "lowest_empty_orbital": {"eV": 2.25, "percent_on_the_guest": 57}}, "+4": {"is_settled": false, "nearest_atoms_Å": {"N": [1.87, 1.87, 2.12, 2.28]}, "largest_move_of_a_host_atom_Å": 1.88, "the_cell's_moment_μB": 0, "highest_filled_orbital": {"eV": 1.34, "percent_on_the_guest": 60}, "lowest_empty_orbital": {"eV": 2.82, "percent_on_the_guest": 64}}, "0": {"is_settled": false, "nearest_atoms_Å": {"N": [1.83, 2.26], "Al": [2.4, 2.5]}, "largest_move_of_a_host_atom_Å": 1.06, "the_cell's_moment_μB": 0, "highest_filled_orbital": {"eV": 1.44, "percent_on_the_guest": 71}, "lowest_empty_orbital": {"eV": 2.71, "percent_on_the_guest": 60}}, "-1": {"is_settled": false, "nearest_atoms_Å": {"N": [1.87, 2.41], "Al": [2.41, 2.46]}, "largest_move_of_a_host_atom_Å": 1.16, "the_cell's_moment_μB": 1, "moment_on_the_guest_μB": 0.55, "highest_filled_orbital": {"eV": 2.02, "percent_on_the_guest": 60}, "lowest_empty_orbital": {"eV": 3.09, "percent_on_the_guest": 49}}}}, "HSE06": {"moments_and_shares": "Hirshfeld's and Voronoi's, in our DFT code", "by_charge": {"+6": {"is_settled": false, "nearest_atoms_Å": {"N": [1.83, 1.94, 1.96, 2.14]}, "the_cell's_moment_μB": 0, "highest_filled_orbital": {"eV": 0.3}, "lowest_empty_orbital": {"eV": 3.02, "percent_on_the_guest": 40}}, "+5": {"is_settled": false, "nearest_atoms_Å": {"N": [1.86, 1.89, 1.97, 2.06]}, "the_cell's_moment_μB": 1, "moment_on_the_guest_μB": 0.58, "highest_filled_orbital": {"eV": 1.45, "percent_on_the_guest": 42}, "lowest_empty_orbital": {"eV": 3.2, "percent_on_the_guest": 33}}, "+4": {"is_settled": false, "nearest_atoms_Å": {"N": [1.85, 1.86, 2.12, 2.26]}, "largest_move_of_a_host_atom_Å": 1.88, "the_cell's_moment_μB": 0, "highest_filled_orbital": {"eV": 1.6, "percent_on_the_guest": 42}, "lowest_empty_orbital": {"eV": 3.83, "percent_on_the_guest": 20}}, "0": {"is_settled": false, "nearest_atoms_Å": {"N": [1.82, 2.24], "Al": [2.39, 2.5]}, "largest_move_of_a_host_atom_Å": 1.06, "the_cell's_moment_μB": 0, "highest_filled_orbital": {"eV": 1.66, "percent_on_the_guest": 52}, "lowest_empty_orbital": {"eV": 3.7, "percent_on_the_guest": 37}}, "-1": {"is_settled": false, "nearest_atoms_Å": {"N": [1.85, 2.42], "Al": [2.42, 2.47]}, "largest_move_of_a_host_atom_Å": 1.15, "the_cell's_moment_μB": 1, "moment_on_the_guest_μB": 0.56, "highest_filled_orbital": {"eV": 2.39, "percent_on_the_guest": 44}, "lowest_empty_orbital": {"eV": 3.99, "percent_on_the_guest": 28}}}}, "DD-RSH-CAM": {"moments_and_shares": "Hirshfeld's and Voronoi's, in our DFT code", "by_charge": {"+6": {"is_settled": false, "nearest_atoms_Å": {"N": [1.82, 1.93, 1.95, 1.98, 2.17]}, "largest_move_of_a_host_atom_Å": 2.01, "the_cell's_moment_μB": 0, "highest_filled_orbital": {"eV": 0.36}, "lowest_empty_orbital": {"eV": 3.75, "percent_on_the_guest": 39}}, "+5": {"is_settled": false, "nearest_atoms_Å": {"N": [1.85, 1.88, 1.98, 2.06]}, "the_cell's_moment_μB": 1, "moment_on_the_guest_μB": 0.61, "highest_filled_orbital": {"eV": 1.46, "percent_on_the_guest": 42}, "lowest_empty_orbital": {"eV": 3.97, "percent_on_the_guest": 30}}, "+4": {"is_settled": false, "nearest_atoms_Å": {"N": [1.86, 1.86, 2.14, 2.27]}, "largest_move_of_a_host_atom_Å": 1.89, "the_cell's_moment_μB": 0, "highest_filled_orbital": {"eV": 1.68, "percent_on_the_guest": 45}, "lowest_empty_orbital": {"eV": 4.48, "percent_on_the_guest": 17}}, "0": {"is_settled": false, "nearest_atoms_Å": {"N": [1.81, 2.24], "Al": [2.38, 2.51]}, "largest_move_of_a_host_atom_Å": 1.07, "the_cell's_moment_μB": 0, "highest_filled_orbital": {"eV": 1.78, "percent_on_the_guest": 53}, "lowest_empty_orbital": {"eV": 4.48, "percent_on_the_guest": 35}}, "-1": {"is_settled": false, "nearest_atoms_Å": {"N": [1.86, 2.42], "Al": [2.41, 2.49]}, "largest_move_of_a_host_atom_Å": 1.15, "the_cell's_moment_μB": 1, "moment_on_the_guest_μB": 0.59, "highest_filled_orbital": {"eV": 2.52, "percent_on_the_guest": 46}, "lowest_empty_orbital": {"eV": 4.77, "percent_on_the_guest": 25}}}}}, "structure": {"host": {"relaxed_in": "r²SCAN", "relaxed_by": "our DFT code", "cell": {"a": 11.845, "b": 3.271, "c": 5.736, "beta": 118.34}, "sites": [["Y", "2a", 0, 0, 0], ["Al", "2a", 0.2359, 0, 0.8852], ["Al", "2a", 0.4979, 0, 0.4855], ["Al", "2a", 0.7508, 0, 0.414], ["N", "2a", 0.053, 0, 0.6809], ["N", "2a", 0.3036, 0, 0.2896], ["N", "2a", 0.5731, 0, 0.2669], ["N", "2a", 0.7878, 0, 0.784]], "starting_structure": "an ordered model of a disordered alloy, made by putting other elements into a structure from the Materials Project or the Crystallography Open Database and relaxing it with the learned potential PET-OMat"}, "defect_in_r²SCAN": {"supercell_vectors_Å": [[0.0, -9.812, 0.0], [9.133, 0.0, 5.029], [-8.634, -4.906, 5.067]], "the_16_nearest_atoms_from_the_guest_by_charge_Å": {"+6, not settled": [["N", -1.18, 1.2, 0.73], ["N", 1.28, -0.25, 1.45], ["N", -0.33, -0.42, -1.9], ["N", -1.0, -1.51, 0.85], ["N", 1.65, 1.06, -0.87], ["Al", 1.59, -0.35, -2.26], ["Al", 1.06, 1.56, 2.09], ["Al", 0.74, -1.99, 1.88], ["Al", -0.32, 1.41, -2.8], ["Y", -3.21, -0.23, 0.64], ["Al", 1.3, 3.0, -0.81], ["Al", -1.75, 1.45, 2.53], ["Y", -1.81, 3.05, -0.31], ["N", -0.28, 3.03, -1.87], ["N", 1.29, 3.17, 1.15], ["N", 2.56, -1.95, -1.67]], "+5, not settled": [["N", -0.24, 1.6, -0.93], ["N", -0.29, -1.69, -0.82], ["N", 1.78, -0.05, 0.84], ["N", -1.35, -0.22, 1.56], ["Al", -2.31, -1.41, 0.15], ["Y", 0.72, -0.08, 2.91], ["Al", 0.34, 1.59, -2.86], ["Al", 2.71, -1.73, 0.73], ["Al", 0.31, -1.7, -2.82], ["Al", 2.82, 1.57, 0.8], ["Al", -0.92, 3.23, -0.01], ["N", 1.21, -0.06, -3.17], ["N", -3.3, -0.36, -1.06], ["Y", -2.54, 1.48, -2.0], ["Al", -0.77, -3.48, 0.02], ["Al", -2.3, 1.56, 2.31]], "+4, not settled": [["N", -0.01, -1.68, -0.83], ["N", -0.26, 1.63, -0.89], ["N", 1.79, 0.03, 1.14], ["N", -1.4, -0.13, 1.8], ["Al", -2.32, -1.12, 0.29], ["Y", 0.58, 0.01, 2.99], ["Al", 2.68, -1.6, 0.83], ["Al", 0.36, -1.63, -2.78], ["Al", 0.34, 1.66, -2.79], ["Al", 2.77, 1.63, 0.91], ["N", 1.23, 0.03, -3.14], ["Al", -0.74, -3.33, 0.1], ["Al", -0.92, 3.3, 0.06], ["N", -3.39, -0.21, -0.96], ["Y", -2.56, 1.59, -1.92], ["Al", -2.31, 1.61, 2.41]], "0, not settled": [["N", -0.02, 1.36, 1.21], ["N", -0.78, -2.12, -0.07], ["Al", -1.97, -0.88, 1.04], ["Al", -0.09, 1.13, -2.23], ["N", 0.8, -0.63, -2.35], ["Al", 1.98, 1.19, 1.6], ["Al", -0.18, -2.22, -1.98], ["Y", 2.75, -0.43, -1.12], ["N", 1.92, -0.46, 2.48], ["Y", -2.84, 0.98, -1.14], ["Al", -1.31, 2.78, 1.07], ["N", 3.16, 1.17, 0.24], ["Y", 0.0, -0.49, 3.52], ["N", -3.51, -0.7, 0.08], ["Al", 2.36, -2.09, 1.76], ["N", -2.16, -0.62, 2.83]], "-1, not settled": [["N", 0.03, 1.26, 1.39], ["Al", -1.96, -0.99, 1.0], ["N", -0.83, -2.26, -0.01], ["Al", -0.09, 1.11, -2.2], ["N", 0.8, -0.65, -2.35], ["Al", 2.0, 1.12, 1.66], ["Al", -0.19, -2.24, -1.91], ["Y", 2.71, -0.52, -1.06], ["Y", -2.78, 0.87, -1.11], ["Al", -1.29, 2.64, 1.07], ["N", 1.97, -0.54, 2.52], ["N", 3.18, 1.09, 0.27], ["Y", 0.02, -0.53, 3.49], ["N", -2.15, -0.71, 2.82], ["N", -3.55, -0.81, 0.07], ["Al", 2.4, -2.16, 1.78]]}}}, "notes": {"on all the methods": ["Charges from +6 to −4 were calculated, in a supercell of 72 atoms whose images lie 9.8 Å apart. There, at one mean-value k-point, away from Γ, VASP relaxed 124 defect structures with PBEsol, and then, with r²SCAN, the best at each charge that the defect held. A relaxation stops, often at its first step in the second functional, once it is predicted to gain under 4 meV more in the first or 8 meV in the second (16 after its first step), and that gain is counted. One that runs out of steps may have up to 50 meV left. The size correction (after Kumagai and Oba) uses a static permittivity of 9.7 to 11.6 by axis.", "Only its likeliest places were calculated, so a lower one may have been missed.", "A guest that takes a host atom's site, and leaves that atom between the others, can count as this defect too, but the search often misses such forms. The values aren't compared with those of the two as separate defects, which may cost less.", "At a charge of +5 and +6 it has pushed one Al so far that it may have taken that atom's site, and left that atom as the interstitial. The two may then cost less apart.", "Only the nearest neighbours are listed, so longer bonds may be left out.", "Every value leaves out spin–orbit coupling, which in r²SCAN hardly changes the host's gap. It is strong in the 5d shell of W, so any level or spin that involves that shell is less sure.", "The host was relaxed with its symmetry kept. On a coarser k-mesh that both codes took, VASP's gap with the supercell's PAW files differs from our DFT code's in HSE06 by −0.021 eV (−0.6%), and in DD-RSH-CAM by −0.032 eV (−0.8%).", "DD-RSH-CAM's share of exact exchange comes from the electronic permittivity in r²SCAN, and wasn't made self-consistent. Fitted to the screening in the random-phase approximation on r²SCAN's bands, its inverse range is 1.39 Å⁻¹.", "The search can miss a lower structure. In the quickest 59 settled defects of a random sample, twelve further random starting structures at each charge that they held lowered the least energy at some Fermi level by over 0.1 eV in 8, in r²SCAN's first supercell, and by up to 1.3 eV (26% of that gap). This record's search had no such random structures.", "To scale any error here, 0.1 eV is 2.7% of this crystal's gap in HSE06. The tests and other runs of ours that the methods' notes cite mostly used earlier builds of the programs."], "on r²SCAN": ["The band edges are HSE06's, by our DFT code, 3.7 eV apart, with the top placed by VASP. Aligned by the mean electrostatic potential, HSE06's valence-band top lies 0.67 eV below r²SCAN's, and its conduction-band bottom 0.05 eV above r²SCAN's, whose gap is 2.99 eV with the supercell's settings. Unless it is said below, a deep level stays put while those edges move, so its depth changes by that edge's shift.", "The defect's levels aren't settled, since at a charge of +4, −2, −3 and −4 a rearrangement reached the far half of the cell. Started from the same rearrangement, the perfect supercell gains nothing that matters in PBEsol, so the rearrangement is the defect's own, and reaches too far for this cell.", "The study goes on without counting those runs of the defect, so none of the numbers below is settled. That leaves no calculated state at a charge of −2, though one there may be stable. It may lie far lower, so any formation energy below may be far too high, and any charge beyond those that were calculated is a guess. As the Fermi level rises through the gap, the defect's charge goes from +6 to +5, then +4, then 0, then −1. (+6/+5) lies 0.81 eV above the valence-band top and 2.90 eV below the conduction-band bottom. (+5/+4) lies 0.99 eV above the valence-band top and 2.72 eV below the conduction-band bottom. (+4/0) lies 2.00 eV above the valence-band top and 1.71 eV below the conduction-band bottom.", "At a charge of +4, it has 3 N at 1.87 to 2.12 Å, and one Al atom has moved 1.9 Å away from it. At a charge of +5, with one unpaired electron and 71% of the atoms' spin on one W, it has 4 N at 1.87 to 2.07 Å, and one Al atom has moved 2.0 Å away from it. At a charge of +6, it has 5 N at 1.84 to 2.14 Å, and one Y atom has moved 2.0 Å away from it. At a charge of 0, it has 1 N at 1.83 Å, and one Al atom has moved 1.1 Å away from it. At a charge of −1, with one unpaired electron and 70% of the atoms' spin on one W, it has 1 N at 1.87 Å, and one N atom has moved 1.2 Å away from it.", "Where the energy is below zero, the defect would form until it had moved the Fermi level.", "At a charge of +3 the defect can capture a hole from the valence-band top, which frees 2.02 eV. Its luminescence isn't settled, since its levels aren't, so these numbers are only for information. The atoms then move, by 2.7 amu^½ Å in mass-weighted distance, and give 0.92 eV to phonons, so the emission peaks at 1.10 eV. Of that relaxation, 0.26 eV is the correction for the cell's size, mostly for the ions' polarisation beyond it. The motion and its forces are only those within the cell. By the forces that set off that motion, the phonons' mean energy is 58 meV, and so the Huang–Rhys factor is 16. That makes the band 0.54 eV wide at half its height in the cold, and 0.60 eV at 300 K. The two states' parabolas cross 0.33 eV up, which is the classical barrier to capture without light. Any error in HSE06's gap passes into these energies. This capture is at the level (+4/+3), 2.02 eV above the valence-band top and 1.69 eV below the conduction-band bottom. That isn't among the levels above, since the state at a charge of +3 misses being stable by 0.02 eV where it comes nearest. In that state, with one unpaired electron and 52% of the atoms' spin on one W, it has 4 N at 1.90 to 2.29 Å, and one Al atom has moved 1.9 Å away from it.", "At a charge of +6, +4, −2, −3 and −4 at least one starting structure didn't settle, or moved atoms too far out for this cell, and is left out. Where W has a partly filled d or f shell, its levels are less sure, since r²SCAN misplaces such a shell. At a charge of +6 the correction for the cell's size is 6.8 eV. It takes the charge as a point, and hasn't been tested here at so high a charge, so what rests on that state is less sure than usual.", "These further numbers aren't settled. States at a charge of +4, −2, −3 and −4 aren't counted, since a rearrangement reached the far half of the cell. If they are counted, then by r²SCAN's own states, at +6, +5, +4, +3, +2, +1, 0, −1, −2, −3 and −4, (+6/+4) lies 0.03 eV above the valence-band top, (+4/0) lies 1.27 eV below the conduction-band bottom, (−1/−2) lies 0.38 eV below the conduction-band bottom, the uncounted state at a charge of −3 misses being stable by 0.34 eV and the uncounted state at a charge of −4 misses being stable by 0.40 eV. The formation energy in mid-gap is then 3.01 eV, under the conditions of growth that favour the defect most.", "The chemical potentials rest on energies at 0 K in r²SCAN, by our DFT code, of the elements, the host and any competing phases, each relaxed within its symmetry and searched for lower magnetic states in small cells. Those phases were picked from lists of known and predicted crystals by earlier calculations and learned potentials' estimates, so one may have been missed. Unmeasured cells that seem to be only the host with a little of the guest weren't counted."], "on HSE06": ["The defect's levels aren't settled, since at a charge of +4, −2, −3 and −4 a rearrangement reached the far half of the cell. Started from the same rearrangement, the perfect supercell gains nothing that matters in PBEsol, so the rearrangement is the defect's own, and reaches too far for this cell. The study goes on without counting those runs of the defect, so none of the numbers below is settled. That leaves no calculated state at a charge of −2, though one there may be stable. It may lie far lower, so any formation energy below may be far too high, and any charge beyond those that were calculated is a guess.", "Our DFT code then relaxed the perfect cell and 18 of the defect's structures in HSE06, on the same lattice. The perfect cell's atoms moved by up to 0.01 Å, which gained 0.02 eV, and the defect's structures were given the same moves beforehand. The valence-band top and the gap of 3.73 eV are HSE06's by our DFT code for the crystal's own cell, whose atoms were relaxed likewise, but on a k-mesh and with its symmetry kept. That widened the gap by 0.02 eV.", "At each structure's end our DFT code searched for a lower electronic state, with the net spin free. The atoms were held in that search, so it can miss a state that is lower only once they have moved. For the states that count it found none more than 0.03 eV lower.", "At a charge of +3 the defect was also relaxed from the structure and spin that it has in DD-RSH-CAM, which gave no clearly lower state that it holds tightly.", "At a charge of +4, it has 4 N at 1.85 to 2.26 Å, and one Al atom has moved 1.9 Å away from it. At a charge of +5, with one unpaired electron and 58% of the atoms' spin on one W, it has 4 N at 1.86 to 2.06 Å, and one Al atom has moved 2.0 Å away from it. At a charge of +6, it has 5 N at 1.83 to 2.14 Å, and one Y atom has moved 2.0 Å away from it. At a charge of 0, it has 1 N at 1.82 Å, and one Al atom has moved 1.1 Å away from it. At a charge of −1, with one unpaired electron and 55% of the atoms' spin on one W, it has 1 N at 1.85 Å, and one N atom has moved 1.2 Å away from it.", "The defect's own relaxation in HSE06 gained 0.02 eV at +6, 0.03 eV at +5, 0.03 eV at +4, 0.02 eV at +3, 0.03 eV at +2, 0.01 eV at +1, 0.02 eV at 0, 0.02 eV at −1, 0.02 eV at −3 and 0.02 eV at −4.", "At a charge of +3 the defect can capture a hole from the valence-band top, which frees 2.03 eV. Its luminescence isn't settled, since its levels aren't, so these numbers are only for information. The atoms then move, by 2.7 amu^½ Å in mass-weighted distance, and give 0.93 eV to phonons, so the emission peaks at 1.10 eV. Of that relaxation, 0.26 eV is the correction for the cell's size, mostly for the ions' polarisation beyond it. The motion and its forces are only those within the cell. By the forces that set off that motion, the phonons' mean energy is 58 meV, and so the Huang–Rhys factor is 16. That makes the band 0.54 eV wide at half its height in the cold, and 0.61 eV at 300 K. The two states' parabolas cross 0.33 eV up, which is the classical barrier to capture without light. Any error in HSE06's gap passes into these energies. This capture is at the level (+4/+3), 2.03 eV above the valence-band top and 1.70 eV below the conduction-band bottom. That isn't among the levels above, since the state at a charge of +3 misses being stable by 0.04 eV where it comes nearest. In that state, with one unpaired electron and 39% of the atoms' spin on one W, it has 4 N at 1.88 to 2.27 Å, and one Al atom has moved 1.9 Å away from it.", "At a charge of +6, +4, −2, −3 and −4 at least one starting structure didn't settle, or moved atoms too far out for this cell, and is left out. Where W has a partly filled d or f shell, its levels are less sure, since its starting structures and spins come from semilocal functionals, and a hybrid too can misplace such a shell. At a charge of +6 the correction for the cell's size is 5.6 eV. It takes the charge as a point, and hasn't been tested here at so high a charge, so what rests on that state is less sure than usual.", "These further numbers aren't settled. States at a charge of +4, −2, −3 and −4 aren't counted, since a rearrangement reached the far half of the cell before the hybrid's own relaxation. If they are counted, then by HSE06's own states, at +6, +5, +4, +3, +2, +1, 0, −1, −2, −3 and −4, (+4/0) lies 1.31 eV below the conduction-band bottom, (−1/−2) lies 0.51 eV below the conduction-band bottom, the uncounted state at a charge of −3 misses being stable by 0.29 eV and the uncounted state at a charge of −4 misses being stable by 0.30 eV."], "on DD-RSH-CAM": ["The defect's levels aren't settled, since at a charge of +4, −2, −3 and −4 a rearrangement reached the far half of the cell. Started from the same rearrangement, the perfect supercell gains nothing that matters in PBEsol, so the rearrangement is the defect's own, and reaches too far for this cell. The study goes on without counting those runs of the defect, so none of the numbers below is settled. That leaves no calculated state at a charge of −2, though one there may be stable. It may lie far lower, so any formation energy below may be far too high, and any charge beyond those that were calculated is a guess.", "Our DFT code then relaxed the perfect cell and 17 of the defect's structures in DD-RSH-CAM, on the same lattice. The perfect cell's atoms moved by up to 0.01 Å, which gained 0.03 eV, and the defect's structures were given the same moves beforehand. The valence-band top and the gap of 4.26 eV are DD-RSH-CAM's by our DFT code for the crystal's own cell, whose atoms were relaxed likewise, but on a k-mesh and with its symmetry kept. That widened the gap by 0.04 eV. DD-RSH-CAM's share of exact exchange falls from 100% at short range to 20% at long range, which is the inverse of the crystal's electronic permittivity, and is half way between at 0.3 Å.", "At each structure's end our DFT code searched for a lower electronic state, with the net spin free. The atoms were held in that search, so it can miss a state that is lower only once they have moved. For the states that count it found none more than 0.03 eV lower.", "That puts (+6/+5) 2.90 eV, (+5/+4) 2.72 eV, (+4/0) 1.71 eV and (0/−1) 0.54 eV below HSE06's conduction-band bottom.", "At a charge of +4, it has 3 N at 1.86 to 2.14 Å, and one Al atom has moved 1.9 Å away from it. At a charge of +5, with one unpaired electron and 60% of the atoms' spin on one W, it has 4 N at 1.85 to 2.06 Å, and one Al atom has moved 2.0 Å away from it. At a charge of +6, it has 5 N at 1.82 to 2.17 Å, and one Y atom has moved 2.0 Å away from it. At a charge of 0, it has 1 N at 1.81 Å, and one Al atom has moved 1.1 Å away from it. At a charge of −1, with one unpaired electron and 58% of the atoms' spin on one W, it has 1 N at 1.86 Å, and one N atom has moved 1.1 Å away from it.", "The defect's own relaxation in DD-RSH-CAM gained 0.06 eV at +6, 0.07 eV at +5, 0.06 eV at +4, 0.06 eV at +3, 0.04 eV at +2, 0.02 eV at +1, 0.05 eV at 0, 0.04 eV at −1, 0.05 eV at −3 and 0.05 eV at −4.", "At a charge of +5 the defect can capture an electron from the conduction-band bottom, which frees 2.85 eV. Its luminescence isn't settled, since its levels aren't, so these numbers are only for information. The atoms then move, by 3.1 amu^½ Å in mass-weighted distance, and give 0.77 eV to phonons, so the emission peaks at 2.08 eV. Of that relaxation, 0.30 eV is the correction for the cell's size, mostly for the ions' polarisation beyond it. The motion and its forces are only those within the cell. By the forces that set off that motion, the phonons' mean energy is 65 meV, and so the Huang–Rhys factor is 12. That makes the band 0.53 eV wide at half its height in the cold, and 0.57 eV at 300 K. The two states' parabolas cross 1.4 eV up, which is the classical barrier to capture without light. Any error in DD-RSH-CAM's gap passes into these energies.", "At a charge of +6, +4, −2, −3 and −4 at least one starting structure didn't settle, or moved atoms too far out for this cell, and is left out. Where W has a partly filled d or f shell, its levels are less sure, since its starting structures and spins come from semilocal functionals, and a hybrid too can misplace such a shell. At a charge of +6 the correction for the cell's size is 5.6 eV. It takes the charge as a point, and hasn't been tested here at so high a charge, so what rests on that state is less sure than usual.", "These further numbers aren't settled. States at a charge of +4, −2, −3 and −4 aren't counted, since a rearrangement reached the far half of the cell before the hybrid's own relaxation. If they are counted, then by DD-RSH-CAM's own states, at +6, +5, +4, +3, +2, +1, 0, −1, −2, −3 and −4, (+6/+4) lies 0.29 eV above the valence-band top, (+4/0) lies 1.38 eV below the conduction-band bottom, (0/−2) lies 0.63 eV below the conduction-band bottom, the uncounted state at a charge of −3 misses being stable by 0.24 eV and the uncounted state at a charge of −4 misses being stable by 0.15 eV."]}, "run_times": ["HSE06 single point, with a search for lower states, in our DFT code, 2 runs (72 to 73 atoms): 145 to 175 s each on 8 vCPUs (AMD EPYC, Intel Xeon).", "HSE06 relaxation, with a search for lower states, in our DFT code, 19 runs (72 to 73 atoms): 117 to 2,071 s each on 8 vCPUs (AMD EPYC, Intel Xeon).", "HSE06 band edges of the host in our DFT code (8 atoms): 15 s on 16 vCPUs (AMD EPYC).", "HSE06 relaxation of the host's own cell in our DFT code (8 atoms): 34 s on 8 vCPUs (AMD EPYC).", "HSE06 band edges of the host in our DFT code (8 atoms): 35 s on 8 vCPUs (Intel Xeon).", "DD-RSH-CAM single point, with a search for lower states, in our DFT code, 2 runs (72 to 73 atoms): 261 to 490 s each on 8 vCPUs (AMD EPYC, Intel Xeon).", "DD-RSH-CAM relaxation, with a search for lower states, in our DFT code, 18 runs (72 to 73 atoms): 179 to 3,606 s each on 8 vCPUs (AMD EPYC, Intel Xeon).", "DD-RSH-CAM band edges of the host in our DFT code (8 atoms): 25 s on 16 vCPUs (AMD EPYC).", "DD-RSH-CAM relaxation of the host's own cell in our DFT code (8 atoms): 42 s on 8 vCPUs (AMD EPYC).", "DD-RSH-CAM band edges of the host in our DFT code (8 atoms): 39 s on 8 vCPUs (AMD EPYC)."]}